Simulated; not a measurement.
{"formula": "CuB2O4", "space_group": "I-42d", "property": "relaxed structure and ground state", "method": {"name": "revPBE+D3", "program": "dft", "in_general": "The crystal is relaxed with density functional theory in a plane-wave PAW code, using revPBE+D3, with spin. That is revPBE, a GGA functional, with the D3(BJ) correction for dispersion forces. DFT starts from a learned potential's guess (PET-MAD or PET-OMat) where that lies near the starting structure, and from the starting structure too where the guess goes far. A few collinear magnetic orders are tried wherever a moment survives, and the relaxation keeps the starting symmetry unless such an order lowers it. All this is at 0 K, for perfectly ordered crystals, without zero-point energy, spin–orbit coupling or a Hubbard U."}, "values": {"volume_Å3_per_atom": 8.99, "density_g_per_cm3": 3.94, "formation_energy_eV_per_atom": -1.758, "band_gap_eV": 0.81, "least_direct_gap_eV": 0.82, "magnetic_order": "antiferromagnetic", "net_spin_moment_μB_per_formula_unit": 0.0, "largest_atomic_spin_moment_μB": 0.64}, "structure": {"cell": {"a": 11.555, "c": 5.656}, "sites": [["Cu", "4a", 0, 0, 0], ["Cu", "8d", 0.418, 0.25, 0.125], ["B", "8d", 0.9992, 0.25, 0.125], ["B", "16e", 0.1477, 0.6848, 0.4472], ["O", "8d", 0.2522, 0.25, 0.125], ["O", "8d", 0.5841, 0.25, 0.125], ["O", "16e", 0.0705, 0.6591, 0.2435], ["O", "16e", 0.0732, 0.1867, 0.2975]], "relaxed_in": "revPBE+D3", "starting_structure": "a measured one from the Crystallography Open Database", "before_relaxation": {"space_group": "I-42d", "cell": {"a": 11.484, "c": 5.62}, "sites": [["Cu", "4a", 0, 0, 0], ["Cu", "8d", 0.4185, 0.25, 0.125], ["B", "8d", 0.9989, 0.25, 0.125], ["B", "16e", 0.1484, 0.6838, 0.4492], ["O", "8d", 0.2528, 0.25, 0.125], ["O", "8d", 0.5827, 0.25, 0.125], ["O", "16e", 0.0708, 0.659, 0.2481], ["O", "16e", 0.0745, 0.189, 0.2956]]}}, "measured": ["Measured at an unlisted temperature: a = 11.484 Å and c = 5.620 Å (Martinez-Ripoll et al., Acta Crystallographica B, 1971; COD 9013890). The relaxed volume is 1.9% larger. In the measured cell, the relaxed fractional coordinates put every atom within 0.04 Å of its measured place."], "notes_on_the_results": {"notes": ["Relaxed CuB₂O₄: space group I-42d, 42 atoms in the primitive cell, 8.99 Å³ per atom, 3.94 g/cm³", "Neighbours: Cu1 has 4 O at 2.01 Å [CuO₄ square]. Cu2 has 4 O (2 at 1.92 and 2 at 1.99 Å) [CuO₄ square]. B1 and B2 have 4 O at 1.46 to 1.49 Å. O1, O2, O3 and O4 have 2 B at 1.46 to 1.49 Å (114 to 122° apart) and 1 Cu at 1.92 to 2.01 Å. The shortest Cu–Cu distance is 3.71 Å.", "Formation energy: −1.758 eV per atom, from fcc Cu (space group Fm-3m), α-rhombohedral B (space group R-3m) and O₂ molecules.", "Magnetism: undecided, since the lowest states are too close to rank with confidence. One has a net moment of 0.3 μB per formula unit, and the results here are for another, which is antiferromagnetic, with no net moment. Spins are opposed in half of the Cu1–Cu2 pairs at 3.71 Å and in all of the Cu2–Cu2 pairs at 4.53 Å. The spins form alternating (110) layers, 1.4 Å apart. The moments within atomic spheres, whose radii are about 0.4 of each atom's shortest bond and so grow with it, are Cu1 ±0.60, Cu2 ±0.64, O1 ±0.05, O2 ±0.05, O3 ±0.05, O4 ±0.07 μB.", "This is the lowest state found from 16 collinear starts. On the structure relaxed from parallel spins, rougher runs with fewer k-points give the states these energies in meV per Cu, by the share of pairs that are opposed: this order (half of Cu1–Cu2 at 3.71 Å, all of Cu2–Cu2 at 4.53 Å and none at 4.80 Å), −8.8; half of Cu1–Cu2 at 3.71 Å, half of Cu2–Cu2 at 4.53 Å and half at 4.80 Å, −8.6; half of Cu1–Cu2 at 3.71 Å, none of Cu2–Cu2 at 4.53 Å and none at 4.80 Å, −8.5; parallel, 0; all of Cu1–Cu2 at 3.71 Å, none of Cu2–Cu2 at 4.53 Å and none at 4.80 Å, +1.1. With the full k-points, and relaxed only where that promised a gain, this state lies 8.8 meV per Cu below parallel spins. Relaxing this order promised next to no gain, so its structure is the one to which the parallel start relaxed. The list leaves out further states, from −8.5 up.", "Band gap (revPBE+D3): 0.81 eV, indirect, from the zone-boundary point k = (1, 0, 0) to the zone-boundary point k = (0.5, 0.5, 0). The least direct gap is 0.82 eV, at the zone-boundary point k = (1, 0, 0). Here k is in the reciprocal axes of the conventional cell."]}, "run_times": {"this_calculation": ["The learned potential PET-MAD, first guess at the structure, which DFT may not use (42 atoms): 10 s on 4 vCPUs (AMD EPYC).", "revPBE+D3 single point, 7 runs (42 atoms): from 13 s (45 k-points, light settings) to 39 s (45 k-points, spin-polarised, light settings) on 4 vCPUs, summing to 2.8 min.", "revPBE+D3 single point, 16 runs (spin-polarised): from 13 s (42 atoms, 45 k-points, light settings) to 2.9 min (84 atoms, 48 k-points, light settings) on 16 vCPUs, summing to 13 min.", "revPBE+D3 relaxation (42 atoms, 45 k-points, spin-polarised, 5 steps): 18 s on 16 vCPUs (AMD EPYC).", "revPBE+D3 single point with band energies, 2 runs (42 atoms, 160 k-points, spin-polarised): 49 s (bands at 18 k-points) and 1.8 min (bands at 110 k-points) on 16 vCPUs (AMD EPYC).", "s-dftd3, D3 dispersion energies at several volumes (42 atoms): 1 s on 4 vCPUs (AMD EPYC).", "Together these used 4.5 vCPU-hours."]}}